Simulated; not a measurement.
{"title": "On CuCl₂(001), one Cu atom takes 2 CH₃ in exchange for the surface's halide", "sort": "ligand exchange", "process": "A model of a step in thermal atomic layer etching. Materials and reagents are varied systematically, so this pair needn't be a known or workable etch.", "surface": "CuCl₂(001). The reacting atom is one of the top Cu atoms, chosen for its low coordination. It starts with 4 Cl as neighbours, of which no Cl is terminal.", "notation": "Each energy is that of its equation's right side less the left, so it's negative where energy is released. What isn't in square brackets is a gas.", "series": [{"series": "On chlorides, heavier halides and chlorinated surfaces, a metal atom takes 2 CH₃ in exchange for the surface's halide", "what_changes": "the surface", "here": "CuCl₂(001)"}, {"series": "On CuCl₂(001), one Cu atom takes 2 of an anionic ligand in exchange for the surface's halide", "what_changes": "the ligand", "here": "CH₃"}, {"series": "On CuCl₂(001), one Cu atom takes one CH₃ after another", "what_changes": "their number", "here": 2}, {"series": "On chlorides, heavier halides and chlorinated surfaces, a metal atom takes as many CH₃ as its valence", "what_changes": "the surface", "here": "CuCl₂(001)"}], "method": {"slab": "The slab was cut from the crystal, at r²SCAN+rVV10's lattice, as a stoichiometric and nonpolar one whose ending the learned potential PET-MAD chose. Both its sides were relaxed in r²SCAN+rVV10 before its lowest atoms were held. Its ions start in high spin, all parallel. The searches for lower electronic states keep that order, and no Hubbard U is used. For this record DFT relaxed all but the 30 held atoms of the slab's 90 (Cu₃₀Cl₆₀), in a periodic cell of 13.04 by 13.04 Å at 101° (1.67 nm²) that is 27.5 Å high.", "dft": "Plane-wave PAW DFT in our DFT code, with a cutoff of 570 eV (around which the plane waves fade out), the Γ point alone, Gaussian smearing of 0.02 eV and a dipole correction. Each gas is one molecule in a box, at the same cutoff. Structures were converged on r²SCAN+rVV10's own forces, to 0.03 eV/Å unless a doubt says otherwise, by our optimiser, in which a learned potential only chooses the next point. Each energy is then a single point with a search for lower electronic states, magnetic ones included. The values in HSE06-D3(BJ), rev-vdW-DF2 and RPBE are such single points on r²SCAN+rVV10's structures, and not those methods' own minima or saddles. RPBE has no dispersion term, so can put a state that dispersion binds, as it does a large adsorbed molecule, far too high.", "search": "Each changed surface was searched with the potential PET-MAD-S 1.6, learned from r²SCAN without spin, with D3(BJ) added, in 144 to 480 relaxations from random starts, short hot dynamics, ligands placed anew and hops of anions. The lowest forms were then annealed and ranked again by a second learned potential, for further starts. Only forms in which every ligand is whole and bonded to the reacting atom, and no other metal atom has moved by over 1.6 Å, were counted. Those counts include a deeper search, from new starts and with more moves of anions, for the surface with 2 CH₃ on its Cu atom and 2 Cl fewer and the surface without its Cu atom and 2 Cl. The vacancy was also searched without the limit on moves, which gained 0.1 eV at most. Molecules' shapes and spins were searched with the learned potential OrbMol-v2. DFT relaxed the lowest one or few of each, and its own lowest is given. A lower form may exist.", "crystal": "The bulk crystal is CuCl₂ in the space group C2/m, relaxed in r²SCAN+rVV10, with a 7×7×4 mesh of k-points. It starts as a ferromagnet, and its largest moment in μB ends at 0.7 in HSE06-D3(BJ), 0.5 in RPBE, 0.5 in rev-vdW-DF2 and 0.6 in r²SCAN+rVV10."}, "known_errors": ["This sort missed our check against the temperatures at which chlorosilanes and TiCl₄ begin to etch fluoride powders, which tests only an order. Over 17 cases, the energy of an atom's whole removal from one flat face in r²SCAN+rVV10 put 28 of 38 like pairs (74%) in the measured order, where the mark was 75% and chance gives 50%. Those cases rest on seven slabs, and no other ligand or sort of surface was tested.", "A search with twice the effort and another seed led DFT to a form of one of the changed surfaces over 0.1 eV lower in 11 of 46 repeated cases (by up to 1.33 eV). Those repeats were made without any deeper search. On halides, slabs with 1.5 to 2.1 times the atoms changed 12 cases' energies by 0.076 eV on average (2.1% of their mean size), and by at most 0.22. VASP, on the same structures and where it found the same total moments, changed 26 cases' energies by 0.035 eV on average (1.3% of their mean size), and by at most 0.18. A finer k-mesh changed 24 cases' energies by 0.007 eV on average (0.2% of their mean size), and by at most 0.08.", "With two or more ligands on the atom, one search alone can miss a far lower form. ", "Molecules and crystals passed our check of the changes between like cases, against measured or tabulated enthalpies, which include the vibrations that these energies lack. r²SCAN+rVV10's mean errors, with their shares of the enthalpies' mean size, were 0.17 eV (5%) for 19 sublimations of halides, 0.10 eV (9%) for 13 gaseous dimers and adducts, 0.31 eV (33%) for 9 gas reactions that each exchange two to four F for Cl (half of it from InF₃ alone) and 0.33 eV (35%) for 4 reactions that form gaseous acetylacetonates. In the first two groups its values mostly lie above the enthalpies. On r²SCAN+rVV10's structures the four shares were 4, 8, 50 and 52% in HSE06-D3(BJ); 11, 10, 39 and 46% in rev-vdW-DF2; 43, 42, 41 and 53% in RPBE; 4, 5, 35 and 24% in ωB97M-V.", "Energies are electronic ones, extrapolated to no smearing, with no zero-point, thermal or entropy terms and no spin–orbit coupling. They hold for this slab and coverage, and the slab's size wasn't varied for this case.", "These are differences between minima. No barrier was calculated, nor any decomposition of the ligands, and each gas is the one written molecule, though some would condense or form larger ones."], "doubts": ["Some of these results are doubtful; see the notes after them."], "values": [{"quantity": "energy to take up the last ligand from its acid", "definition": "[the surface with 1 CH₃ on its Cu atom and 1 Cl fewer] + CH₄ → [the surface with 2 CH₃ on its Cu atom and 2 Cl fewer] + HCl", "eV": {"r²SCAN+rVV10": 1.46, "HSE06-D3(BJ)": 1.6, "rev-vdW-DF2": 1.32, "RPBE": 1.23}, "agreement": "The 3 methods with dispersion agree on the sign, and span 0.28 eV, or 19% of r²SCAN+rVV10's value. RPBE, without dispersion, has the same sign as r²SCAN+rVV10."}, {"quantity": "energy for the atom to leave with its ligands", "definition": "[the surface with 2 CH₃ on its Cu atom and 2 Cl fewer] → [the surface without its Cu atom and 2 Cl] + Cu(CH₃)₂", "eV": {"r²SCAN+rVV10": 3.47, "HSE06-D3(BJ)": 2.93, "rev-vdW-DF2": 3.19, "RPBE": 1.65}, "agreement": "The 3 methods with dispersion agree on the sign, and span 0.54 eV, or 16% of r²SCAN+rVV10's value. RPBE, without dispersion, has the same sign as r²SCAN+rVV10."}, {"quantity": "energy for the atom to leave as its plain halide", "definition": "[the starting surface] → [the surface without its Cu atom and 2 Cl] + CuCl₂", "eV": {"r²SCAN+rVV10": 3.57, "HSE06-D3(BJ)": 3.71, "rev-vdW-DF2": 2.79, "RPBE": 1.26}, "agreement": "The 3 methods with dispersion agree on the sign, and span 0.92 eV, or 26% of r²SCAN+rVV10's value. RPBE, without dispersion, has the same sign as r²SCAN+rVV10."}, {"quantity": "energy of the whole removal from this site", "definition": "[the starting surface] + 2 CH₄ → [the surface without its Cu atom and 2 Cl] + Cu(CH₃)₂ + 2 HCl", "eV": {"r²SCAN+rVV10": 6.7, "HSE06-D3(BJ)": 6.8, "rev-vdW-DF2": 5.7, "RPBE": 4.19}, "agreement": "The 3 methods with dispersion agree on the sign, and span 1.10 eV, or 16% of r²SCAN+rVV10's value. RPBE, without dispersion, has the same sign as r²SCAN+rVV10."}, {"quantity": "energy of the whole removal from the bulk crystal", "definition": "[one Cu atom's share of the bulk crystal] + 2 CH₄ → Cu(CH₃)₂ + 2 HCl", "eV": {"r²SCAN+rVV10": 5.15, "HSE06-D3(BJ)": 5.2, "rev-vdW-DF2": 4.47, "RPBE": 3.47}, "agreement": "The 3 methods with dispersion agree on the sign, and span 0.73 eV, or 14% of r²SCAN+rVV10's value. RPBE, without dispersion, has the same sign as r²SCAN+rVV10."}], "notes": ["In 5 of the slabs the program warned of a lower magnetic state than the order that is kept.", "In the search for the surface with 1 CH₃ on its Cu atom and 1 Cl fewer, the learned potential met a form 0.62 eV below its own lowest, in which a ligand broke up or bonded to another atom than a metal's, and which DFT didn't calculate. That form was passed over, so the state may be metastable.", "In the search for the surface with 2 CH₃ on its Cu atom and 2 Cl fewer, the learned potential met a form 1.89 eV below its own lowest, in which a ligand broke up or bonded to another atom than a metal's, and which DFT didn't calculate. That form was passed over, so the state may be metastable.", "In RPBE and rev-vdW-DF2 a slab has next to no gap where r²SCAN+rVV10 gives it one, so those values are less sure.", "HSE06-D3(BJ)'s values are less sure, since the program warned of the surface with 2 CH₃ on its Cu atom and 2 Cl fewer and the surface without its Cu atom and 2 Cl (gap may close, lower energy magnetic state).", "rev-vdW-DF2's values are less sure, since the program warned of the starting surface, the surface with 1 CH₃ on its Cu atom and 1 Cl fewer, the surface with 2 CH₃ on its Cu atom and 2 Cl fewer, the surface without its Cu atom and 2 Cl and CuCl₂ (lower energy magnetic state, fractionally occupied shell).", "RPBE's values are less sure, since the program warned of the starting surface, the surface with 1 CH₃ on its Cu atom and 1 Cl fewer, the surface with 2 CH₃ on its Cu atom and 2 Cl fewer, the surface without its Cu atom and 2 Cl and CuCl₂ (lower energy magnetic state, changed orbitals)."], "states": {"about": "All of these are r²SCAN+rVV10's, unless a key names another method. An atom's number is its place in the cell, and a bonded neighbour is any atom within about 1.3 times the sum of the covalent radii. Atoms' moments are Hirshfeld's. A slab's gap and edges are those of the whole thin slab at its k-points, surface states and underside included, so they aren't the material's own. Where a molecule has no bound empty level, its LUMO is a state of its box. The dipole is the whole cell's, and is positive where its positive end is on top. Numbers differ from state to state. Positions are those of the reacting atom, its ligands and their bonded neighbours, or of the atoms around a vacancy, with the vacuum along +z.", "each": [{"state": "the starting surface", "formula": "Cu₃₀Cl₆₀", "bonded_neighbours_Å": {"Cu22": "Cl46 2.28, Cl54 2.28, Cl73 2.28, Cl81 2.28"}, "bonds_that_tie_it_to_the_surface_Å": {"Cu22": [2.28, 2.28, 2.28, 2.28]}, "bader_charges_e": {"Cu22": 1.01}, "moments_muB": {"cell": 30.0, "Cu22": 0.58, "sizes on the other Cu": "0.58 to 0.58"}, "gap_eV": {"r²SCAN+rVV10": 0.87, "HSE06-D3(BJ)": 2.53}, "band_edges_from_the_vacuum_eV": {"r²SCAN+rVV10": {"highest_filled": -7.12, "lowest_empty": -6.25}, "HSE06-D3(BJ)": {"highest_filled": -7.99, "lowest_empty": -5.46}}, "dipole_e_Å": 0.0, "positions_Å": "Cu22 5.84 7.99 13.11; Cl46 7.50 8.77 11.75; Cl54 5.40 6.21 11.75; Cl73 6.27 9.77 14.47; Cl81 4.18 7.21 14.47"}, {"state": "the surface with 1 CH₃ on its Cu atom and 1 Cl fewer", "formula": "Cu₃₀CH₃Cl₅₉", "other_starts_relaxed_by_dft_lie_higher_by_eV": [0.0, 0.0, 0.01], "bonded_neighbours_Å": {"Cu22": "C90 1.96, Cl80 2.19, Cl72 2.19, Cl46 2.30"}, "bonds_that_tie_it_to_the_surface_Å": {"Cu22": [2.19, 2.19, 2.3]}, "ligands'_bonds_to_metal_atoms_Å": ["CH₃: C90–Cu22 1.96"], "rise_from_its_starting_place_Å": 0.25, "bader_charges_e": {"Cu22": 0.9, "C90": -0.14, "sum over the ligands": 0.04}, "moments_muB": {"cell": 28.0, "Cu22": 0.0, "sizes on the other Cu": "0.26 to 0.58"}, "gap_eV": {"r²SCAN+rVV10": 0.15, "HSE06-D3(BJ)": 1.19}, "dipole_e_Å": 0.17}, {"state": "the surface with 2 CH₃ on its Cu atom and 2 Cl fewer", "formula": "Cu₃₀C₂H₆Cl₅₈", "other_starts_relaxed_by_dft_lie_higher_by_eV": [0.0, 0.0], "bonded_neighbours_Å": {"Cu22": "C93 1.92, C89 1.92, Cl46 2.31, Cl79 2.33"}, "bonds_that_tie_it_to_the_surface_Å": {"Cu22": [2.31, 2.33]}, "ligands'_bonds_to_metal_atoms_Å": ["CH₃: C89–Cu22 1.92", "CH₃: C93–Cu22 1.92"], "rise_from_its_starting_place_Å": 0.48, "bader_charges_e": {"Cu22": 0.77, "C89": -0.15, "C93": -0.15, "sum over the ligands": -0.16}, "moments_muB": {"cell": 28.0, "Cu22": 0.01, "sizes on the other Cu": "0.41 to 0.58"}, "gap_eV": {"r²SCAN+rVV10": 0.14, "HSE06-D3(BJ)": 0.32}, "band_edges_from_the_vacuum_eV": {"r²SCAN+rVV10": {"highest_filled": -6.27, "lowest_empty": -6.13}, "HSE06-D3(BJ)": {"highest_filled": -6.12, "lowest_empty": -5.8}}, "dipole_e_Å": 0.21, "positions_Å": "Cu22 5.79 8.08 13.59; Cl46 7.30 8.83 12.02; Cl79 5.32 6.40 12.04; C89 6.24 9.28 15.02; H90 7.26 9.52 14.75; H91 5.58 10.16 14.99; H92 6.21 8.83 16.00; C93 4.44 7.56 14.85; H94 3.61 7.33 14.18; H95 4.84 6.65 15.30; H96 4.12 8.27 15.60"}, {"state": "CH₄", "formula": "CH₄", "bonded_neighbours_Å": {"H1": "C2 1.09"}, "bader_charges_e": {"H1": -0.01, "C2": 0.02}}, {"state": "HCl", "formula": "HCl", "bonded_neighbours_Å": {"H1": "Cl2 1.28"}, "bader_charges_e": {"H1": 0.29, "Cl2": -0.29}}, {"state": "the surface without its Cu atom and 2 Cl", "formula": "Cu₂₉Cl₅₈", "other_starts_relaxed_by_dft_lie_higher_by_eV": [0.18, 0.59], "bonded_neighbours_Å": {"Cl53": "Cu24 2.13, Cu10 2.65", "Cl45": "Cu18 2.13, Cu6 2.65", "Cu24": "Cl53 2.13, Cl84 2.23, Cl61 2.26, Cl81 2.55", "Cu18": "Cl45 2.13, Cl69 2.23, Cl39 2.26, Cl70 2.55", "Cu10": "Cl54 2.27, Cl51 2.28, Cl62 2.29, Cl59 2.32, Cl53 2.65", "Cu6": "Cl54 2.27, Cl51 2.28, Cl46 2.29, Cl43 2.32, Cl45 2.65"}, "moments_muB": {"cell": 29.0, "sizes on the other Cu": "0.57 to 0.59"}, "gap_eV": {"r²SCAN+rVV10": 0.5, "HSE06-D3(BJ)": 2.05}, "dipole_e_Å": 0.07, "positions_Å": "Cu6 9.26 7.32 13.03; Cu10 7.19 4.78 13.03; Cu18 7.91 10.75 12.78; Cu24 3.55 5.42 12.78; Cl45 7.45 8.87 11.88; Cl53 5.30 6.25 11.88"}, {"state": "Cu(CH₃)₂", "formula": "CuC₂H₆", "bonded_neighbours_Å": {"Cu1": "C2 1.91, C6 1.91"}, "bader_charges_e": {"Cu1": 0.49, "C2": -0.26, "C6": -0.26}, "moments_muB": {"molecule": 1.0, "Cu1": 0.46, "C2": 0.21, "C6": 0.21}, "homo_lumo_gap_eV": {"r²SCAN+rVV10": 1.37, "HSE06-D3(BJ)": 2.63}, "positions_Å": "Cu1 7.99 8.68 7.42; C2 7.04 9.84 8.61; H3 7.73 10.23 9.35; H4 6.64 10.64 7.97; H5 6.23 9.28 9.08; C6 8.96 7.06 7.61; H7 9.34 6.83 6.61; H8 9.78 7.20 8.32; H9 8.28 6.27 7.96"}, {"state": "CuCl₂", "formula": "CuCl₂", "bonded_neighbours_Å": {"Cu1": "Cl2 2.03, Cl3 2.03"}, "bader_charges_e": {"Cu1": 0.87, "Cl3": -0.43}, "moments_muB": {"molecule": 1.0, "Cu1": 0.49, "Cl2": 0.26, "Cl3": 0.26}}]}, "notes_on_the_results": {"doubts": ["In the surface with 1 CH₃ on its Cu atom and 1 Cl fewer Cu22 has lost its one unpaired spin, so it has gained or lost an electron, which the equation doesn't show.", "In the surface with 1 CH₃ on its Cu atom and 1 Cl fewer the gap has closed, or nearly, so electrons have probably moved in a way that this functional and cell describe poorly.", "In the surface with 2 CH₃ on its Cu atom and 2 Cl fewer Cu22 has lost its one unpaired spin, so it has gained or lost an electron, which the equation doesn't show.", "In the surface with 2 CH₃ on its Cu atom and 2 Cl fewer the gap has closed, or nearly, so electrons have probably moved in a way that this functional and cell describe poorly."]}, "run_times": ["r²SCAN+rVV10 relaxation in our DFT code, with the learned potential PET-MAD choosing the steps, 15 runs (87 to 96 atoms): 189 to 636 s each on 16 vCPUs (AMD EPYC).", "r²SCAN+rVV10 single point in our DFT code, with a search for lower electronic states, 15 runs (87 to 96 atoms): 120 to 423 s each on 16 vCPUs (AMD EPYC, Intel Xeon).", "search for low forms with the learned potential PET-MAD and D3(BJ), 7 runs (87 to 96 atoms): 865 to 1,837 s each on 16 vCPUs (AMD EPYC).", "search for low forms with the learned potential PET-MAD and D3(BJ) (90 atoms): 885 s on 32 vCPUs (Intel Xeon).", "rev-vdW-DF2 single point in our DFT code, with a search for lower electronic states, 5 runs (87 to 96 atoms): 92 to 251 s each on 16 vCPUs (AMD EPYC).", "RPBE single point in our DFT code, with a search for lower electronic states, 5 runs (87 to 96 atoms): 75 to 191 s each on 16 vCPUs (AMD EPYC).", "HSE06-D3(BJ) single point in our DFT code, with a search for lower electronic states, 5 runs (87 to 96 atoms): 19 to 36 s each on one H200.", "anneals by molecular dynamics, and relaxations with a learned potential, and not DFT, 4 runs (87 to 96 atoms): 50 to 126 s each on one shared H100.", "search for a molecule's low forms with the learned potential OrbMol-v2, 4 runs (2 to 9 atoms): 9 to 19 s each on 8 vCPUs (AMD EPYC).", "r²SCAN+rVV10 relaxation of a molecule in our DFT code, with the learned potential OrbMol-v2 choosing the steps, 4 runs (2 to 9 atoms): 12 to 118 s each on 16 vCPUs (AMD EPYC).", "r²SCAN+rVV10 single point of a molecule in our DFT code, with a search for lower electronic states, 4 runs (2 to 9 atoms): 34 to 114 s each on 8 vCPUs (AMD EPYC).", "rev-vdW-DF2 single point of a molecule in our DFT code, with a search for lower electronic states, 4 runs (2 to 9 atoms): 21 to 66 s each on 8 vCPUs (AMD EPYC).", "RPBE single point of a molecule in our DFT code, with a search for lower electronic states, 4 runs (2 to 9 atoms): 9 to 74 s each on 8 vCPUs (AMD EPYC).", "HSE06-D3(BJ) single point of a molecule in our DFT code, with a search for lower electronic states, 2 runs (2 to 5 atoms): 17 to 21 s each on 8 vCPUs (AMD EPYC).", "ωB97M-V single point of a molecule in our DFT code, with a search for lower electronic states, 2 runs (2 to 5 atoms): 60 to 72 s each on 8 vCPUs (AMD EPYC).", "HSE06-D3(BJ) single point of a molecule in our DFT code, with a search for lower electronic states, 2 runs (3 to 9 atoms): 11 to 17 s each on one H200.", "ωB97M-V single point of a molecule in our DFT code, with a search for lower electronic states, 2 runs (3 to 9 atoms): 19 to 25 s each on one H200.", "r²SCAN+rVV10 single point of the bulk crystal in our DFT code, with a search for lower electronic states (3 atoms): 8 s on 16 vCPUs (AMD EPYC).", "rev-vdW-DF2 single point of the bulk crystal in our DFT code, with a search for lower electronic states (3 atoms): 7 s on 16 vCPUs (AMD EPYC).", "RPBE single point of the bulk crystal in our DFT code, with a search for lower electronic states (3 atoms): 7 s on 16 vCPUs (AMD EPYC).", "HSE06-D3(BJ) single point of the bulk crystal in our DFT code, with a search for lower electronic states (3 atoms): 12 s on one H100."]}